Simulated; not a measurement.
{"formula": "C12H8CoN10", "space_group": "C2/m", "property": "Bader charges", "method": {"name": "r²SCAN+rVV10, with Bader's analysis of the density", "program": "our DFT code", "known_error": "In our tests on over 100 crystals, our DFT code's and VASP's mean charges of an element differed by 0.01 e in the median, and by about 0.3 e at most, in perchlorates, where our DFT code's match a calculation with all the electrons."}, "notes": ["Sites are numbered by element in the order of the structure's list, and are given only where an element's atoms differ by 0.05 e or more.", "A Bader charge is not an oxidation state: in a salt it's usually smaller, and in an alloy it also counts how the atoms share the space.", "Our own script averages the atoms' charges, and gives any maximum of the density on a bond between two like atoms of a non-metal or metalloid to those atoms.", "The remaining notes are on the crystal's structure and ground state.", "Without a U, the gap in r²SCAN+rVV10 of a compound with moments on an open d shell can be several times too narrow.", "r²SCAN+rVV10 can choose the wrong magnetic order, or give one to a crystal that really has none."], "caution": "The crystal's structure or ground state is in some doubt; see the notes after the results.", "structure": {"cell": {"a": 16.27, "b": 7.301, "c": 6.175, "beta": 106.2}, "sites": [["Co", "2a", 0, 0, 0], ["C", "4i", 0.1244, 0, 0.7566], ["C", "4i", 0.2054, 0, 0.7232], ["C", "4i", 0.2576, 0, 0.1212], ["C", "4i", 0.2747, 0, 0.9126], ["C", "8j", 0.0546, 0.3459, 0.3106], ["N", "4i", 0.1131, 0, 0.9631], ["N", "4i", 0.179, 0, 0.146], ["N", "4i", 0.4162, 0, 0.5935], ["N", "8j", 0.0332, 0.201, 0.2366], ["H", "4i", 0.0671, 0, 0.6174], ["H", "4i", 0.2106, 0, 0.5519], ["H", "4i", 0.3087, 0, 0.2777], ["H", "4i", 0.34, 0, 0.9028]], "relaxed_in": "r²SCAN+rVV10", "starting_structure": "a measured one from the Crystallography Open Database"}, "values": {"mean_charges_e": {"Co": 1.33, "C": 0.75, "N": -1.13, "H": 0.13}, "charges_of_unlike_sites_e": {"C1": 0.51, "C2": -0.02, "C3": 0.53, "C4": -0.02, "C5": 1.74, "N1": -0.72, "N2": -0.67, "N3": -1.5, "N4": -1.39, "H1": 0.14, "H2": 0.14, "H3": 0.13, "H4": 0.09}, "mean_basin_volumes_Å3": {"Co": 8.2, "C": 10.3, "N": 15.8, "H": 5.8}}, "ground_state": {"method": "r²SCAN+rVV10", "program": "our DFT code", "energy_above_hull_meV_per_atom": 331, "magnetic_order": "ferromagnetic"}, "notes_on_the_results": {"notes": ["The basins leave out 4% of the cell, where the density is under 0.001 electrons per bohr³.", "The remaining notes are on the crystal's structure and ground state.", "Its volume ends 7% smaller than in the measured structure from which it began. The calculation leaves out thermal and zero-point expansion.", "An atom of Co has a shortest bond of 1.92 Å, against 2.11 in the starting structure. So it may have ended in a lower spin state than the real crystal's, and then the structure, moments and gap aren't the real one's."]}, "run_times": {"this_property": ["Our DFT code, r²SCAN+rVV10 single point with Bader charges (31 atoms, 120 k-points, spin-polarised): 54 s on 16 vCPUs (AMD EPYC)."]}}